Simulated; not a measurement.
{"property": "migration barrier of a dopant or an impurity", "host": "SiO2", "host_structure": "α-quartz", "guest": "H", "defect": "interstitial H", "charge": -1, "unpaired_electrons": 0, "choice_of_charge": "A rough first look in r²SCAN tried the charges +1 and −1. This one was taken as the lowest of those over part of the gap. It needn't be the stable one at a given Fermi level.", "definition": "The highest point of the lowest path that was found on which the guest can travel without end in at least one direction, counted from the defect's lowest form (a form is a relaxed local minimum), at a fixed charge and spin. As for diffusion in equilibrium, the path needn't pass through that form, though a guest that starts there has to get out of it first. The guest may take a host atom's site while that atom stays beside it (within 3.3 Å for the lowest form, unless the path has a lower one, and about 4.7 Å on the way, or 0.3 Å more in the larger cell). It leaves out the energy to form the defect, and any trapping at others.", "method": "Plane-wave PAW DFT in our DFT code, on the host's r²SCAN lattice, with the supercell fixed and all atoms free. Forms were relaxed from many starts and joined by climbing-image elastic bands, in r²SCAN at 420 eV, in 72 sites with one mean-value k-point. The search then went on from its low forms and hops in 243 sites with the Γ point. In all it took 100 relaxations and 71 bands in r²SCAN. r²SCAN's barrier is from single points on the deciding structures, at 520 eV with one mean-value k-point. HSE06's adds to each of those the change from r²SCAN to HSE06 in the 72-site cell, where both relaxed the forms and the bands. HSE06 had no search of its own. The barrier has no spin polarisation. Single points at 420 eV, with the searches' k-points, then tested the lowest form and the highest saddle against r²SCAN's triplet and, if that lay under 2.5 eV above, against a start with opposite spins. Warnings about magnetism can come from those. A charged cell has a uniform background, and no correction, which would nearly cancel in a barrier. There is no zero-point, thermal, spin–orbit or added dispersion term.", "known_errors": "Against measured barriers of interstitials, r²SCAN missed 13 in covalent semiconductors, mostly silicon, by 0.11 eV on average (at worst 0.75 too low); 5 of H, Li and He in TiO₂, SnO₂ and In₂O₃ by 0.42 eV on average (at worst 1.15 too low); and 10 loosely measured ones, most in nitrides, by 0.43 eV on average (at worst 1.15 too low). HSE06 did about as well. None was of a halogen or in HfO₂, ZrO₂ or Al₂O₃, and a measured barrier can include trapping or be along a harder direction. The search can miss a lower form or path. A second one, with other random starts and twice the effort, moved 3 of 97 barriers by over 0.1 eV. VASP, on the same structures, came within 0.02 eV of 18 r²SCAN barriers of closed-shell defects in hosts with a gap, on average, and 0.11 at worst.", "migration_barrier_eV": {"r2SCAN": 0.29, "HSE06": 0.26}, "r2SCAN_barrier_is_for_travel": "along [0 0 1]", "directions": {"about": "These are r²SCAN's as relaxed, and those by extent count from form A. Directions and planes are in the conventional cell, and stand for their equivalents, which together may span more dimensions than one path does. All but the lowest had a lighter search, and so are upper bounds.", "r2SCAN_barriers_by_extent_of_travel_eV": {"along [0 0 1]": 0.29, "in all three dimensions": 0.34}}, "path": {"about": "Structures and energies here are r²SCAN's as relaxed, before the final single points, and energies count from form A. A letter stands for all of a form's copies by symmetry, and a hop may be taken either way. Up to five of the lowest forms are listed, with those on the path. Other atoms than those named may lie well off their sites.", "forms": {"A": {"r2SCAN_energy_eV": 0.0, "is": "H between the sites. Nearest to the guest are 1 Si at 1.51 Å."}, "B": {"r2SCAN_energy_eV": 0.05, "is": "H between the sites. Nearest to the guest are 1 Si at 1.50 Å."}, "C": {"r2SCAN_energy_eV": 0.08, "is": "H between the sites. Nearest to the guest are 1 Si at 1.49 Å."}}, "hops": [{"hop": 1, "between": ["A", "B"], "largest_moves": "H by 2.3 Å", "r2SCAN_energies_along_it_eV": [0.0, 0.12, 0.29, 0.25, 0.16, 0.14, 0.12, 0.07, 0.05], "is_the_highest": true}, {"hop": 2, "between": ["C", "B"], "largest_moves": "H by 1.7 Å", "r2SCAN_energies_along_it_eV": [0.08, 0.14, 0.16, 0.19, 0.11, 0.06, 0.06, 0.05]}, {"hop": 3, "between": ["A", "A"], "largest_moves": "H by 2.8 Å", "r2SCAN_energies_along_it_eV": [0.0, 0.04, 0.11, 0.11, 0.11, 0.09, 0.03, 0.0]}], "a_sequence_of_hops_that_repeats": [1, 2, 2, 1, 3], "at_the_highest_saddle": "Nearest to the guest are 1 Si at 1.62 Å and 1 Si at 1.85 Å."}, "r2SCAN_as_relaxed_by_sites_in_the_supercell_eV": {"72": 0.27, "243": 0.29, "72, for the larger cell's form and saddle": 0.27}, "structures": {"about": "The cells are the host's r²SCAN ones. The atoms are those within 4.5 Å of the guest, in Å from it, as r²SCAN relaxed them. The saddle needn't lie beside the lowest form.", "space_group": "P3_221 (154)", "conventional_cell_ang": [[4.921, 0.0, 0.0], [-2.46, 4.262, 0.0], [0.0, 0.0, 5.416]], "supercell_ang": [[-7.381, 12.785, 0.0], [-7.381, -12.785, 0.0], [0.0, 8.523, 16.249]], "lowest_form": ["H 0.00 0.00 0.00", "Si -0.29 1.39 -0.54", "O -1.46 1.49 0.66", "O -0.25 0.72 -2.11", "O 1.16 2.03 0.00", "O 1.62 -1.18 -1.48", "O 1.67 0.12 1.89", "Si 0.63 -0.53 -2.59", "O -1.43 -2.32 -0.02", "O -0.31 -1.62 2.30", "Si 2.11 1.50 1.17", "Si -0.38 -2.73 1.13", "Si 0.63 -0.48 2.96", "O 1.07 -2.95 0.46", "O -0.84 2.90 -1.23", "Si 2.08 -2.51 -0.72", "Si -2.93 1.59 1.20", "O -0.33 -1.71 -3.16", "O -0.32 0.65 3.59", "O -3.40 -1.15 -1.30", "O 3.60 1.25 0.57", "Si -2.87 -2.54 -0.66", "O -3.47 0.17 1.78", "O 1.59 -0.01 -3.80", "O 2.18 2.62 2.35", "O 3.53 -2.27 -0.05", "O -3.92 2.06 0.01"], "highest_saddle": ["H 0.00 0.00 0.00", "Si -0.94 1.18 -0.59", "Si 1.13 1.05 1.02", "O 0.24 2.12 0.12", "O 0.87 -0.27 1.98", "O -0.96 0.27 -2.00", "O -2.16 0.73 0.44", "O 0.85 -1.67 -1.52", "O 2.55 0.71 0.27", "Si -0.12 -0.96 -2.59", "Si -0.16 -0.96 2.97", "O -1.07 -2.08 2.25", "O -1.71 2.52 -1.31", "Si 1.33 -3.00 -0.76", "O 1.49 2.09 2.27", "O 0.32 -3.42 0.43", "O -2.16 -2.73 -0.08", "Si -1.14 -3.19 1.08", "O -1.16 0.13 3.62", "Si -3.60 1.01 1.06", "O 0.83 -0.41 -3.80", "O 2.78 -2.76 -0.11", "Si 3.66 1.24 -0.74", "O -1.12 -2.08 -3.21", "O 1.36 2.12 -3.18", "O 3.84 0.16 -1.93", "O 3.25 2.66 -1.40"]}, "warnings_in_any_run_including_those_set_aside": {"cutoff_below_recommended": "The cutoff of 420 eV is below the recommended 500 eV.", "neb_end_point": "The last end point is at least 0.037 eV higher than another geometry on the same side of the energy maximum, so the barrier from this end point is underestimated."}, "run_times": ["a first look at one charge, with several r²SCAN relaxations side by side, in our DFT code (73 atoms): 71 s on 16 vCPUs (AMD EPYC).", "a stretch of the search, which is many r²SCAN relaxations and elastic bands, in our DFT code, 3 runs (73 to 244 atoms): 797 to 2,716 s each on 16 vCPUs (AMD EPYC).", "r²SCAN single point, in our DFT code, 2 runs (73 atoms): 14 to 15 s each on 16 vCPUs (AMD EPYC).", "r²SCAN single point, at the higher cutoff and on the finer mesh, in our DFT code, 7 runs (244 atoms): 39 to 48 s each on 16 vCPUs (AMD EPYC).", "relaxations in r²SCAN and then in HSE06, in our DFT code, 3 runs (73 atoms): 46 to 59 s each on 16 vCPUs (AMD EPYC).", "elastic bands in r²SCAN and then in HSE06, with their ends' relaxations, in our DFT code, 4 runs (73 atoms): 188 to 227 s each on 16 vCPUs (AMD EPYC).", "HSE06 single point, in our DFT code (73 atoms): 36 s on 16 vCPUs (AMD EPYC).", "r²SCAN single points that test a closed shell against spin-polarised states, in our DFT code, 3 runs (73 to 244 atoms): 35 to 100 s each on 16 vCPUs (AMD EPYC)."]}